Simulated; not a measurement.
{"formula": "AgMnF5", "space_group": "P-1", "property": "magnetic ground state among collinear orders", "method": {"name": "r²SCAN+U (U = 1.7 eV on Mn)", "program": "dft", "known_error": "On oxides and halides with a U in our tests, it told rightly whether a magnet has a net moment or is an antiferromagnet in 158 of 184, missed measured ordered moments by 0.3 μB on average, and gave an order to 10 of 11 that really have none. Its competing phases and elements may have used any of our builds. Put on one zero, their energies agreed within 0.13 meV per atom in nine of ten, but about one magnetic run in fifty ended in another state."}, "notes": ["The moments are spins alone, and a site's is that within a sphere whose radius is about 0.4 of its atom's shortest bond.", "A label such as Mn1 counts that element's sites, in the structure's order.", "The polarisation is averaged over about 0.1 eV."], "caution": "Some of these results are doubtful; see the notes after them.", "values": {"magnetic_order": "ferrimagnetic", "kind_of_order_is_decided_in_this_method": true, "net_moment_μB_per_formula_unit": 3.0, "magnetisation_T": 0.36, "site_moments_μB": {"Ag": -0.35, "Mn1": 2.74, "Mn2": 3.19, "F4": -0.03, "F5": -0.03}, "spin_polarisation_at_fermi_level_percent": 100, "whole_band_gap_of_the_insulating_spin_eV": 3.26, "list_of_orders": [{"order": "parallel spins on Mn1 and Mn2 with Ag opposed", "energy_meV_per_magnetic_atom": 0}, {"order": "spins opposed in none of the Mn1–Mn2 pairs at 3.90 Å, all at 5.25 Å and none of the Mn1–Mn1 pairs at 5.44 Å", "energy_meV_per_magnetic_atom": 27}, {"order": "spins opposed in none of the Mn1–Mn2 pairs at 3.90 Å, none at 5.25 Å and all of the Mn1–Mn1 pairs at 5.44 Å", "energy_meV_per_magnetic_atom": 32}, {"order": "spins opposed in all of the Mn1–Mn2 pairs at 3.90 Å, none at 5.25 Å and none of the Mn1–Mn1 pairs at 5.44 Å", "energy_meV_per_magnetic_atom": 83}]}, "structure": {"cell": {"a": 5.319, "b": 5.44, "c": 7.556, "alpha": 97.35, "beta": 107.88, "gamma": 107.09}, "sites": [["Ag", "2i", 0.2445, 0.4941, 0.7475], ["Mn", "1a", 0, 0, 0], ["Mn", "1f", 0.5, 0, 0.5], ["F", "2i", 0.1786, 0.8254, 0.889], ["F", "2i", 0.2287, -0.003, 0.2388], ["F", "2i", 0.2548, 0.3175, 0.011], ["F", "2i", 0.2568, 0.671, 0.4911], ["F", "2i", 0.3149, 0.158, 0.6196]], "relaxed_in": "r²SCAN+U (U = 1.7 eV on Mn)", "starting_structure": "a calculated one from the Alexandria database"}, "ground_state": {"method": "r²SCAN+U", "program": "dft", "energy_above_hull_meV_per_atom": 1}, "notes_on_the_results": {"notes": ["By their coarse meshes of k-points, the list's energies can be several meV off.", "The pairs that F bridges at over 140° are Ag–F–Mn at 3.87 Å (153°) and 3.90 Å (157°), all opposed; and Mn–F–Mn at 3.90 Å (177°), all parallel.", "This is the lowest state found from 17 collinear starts. The list's distances and energies, per Mn, are from rougher runs with fewer k-points, on the structure relaxed from parallel spins. With the two compared states relaxed and with the full k-points, the best other state of short period whose large spins aren't parallel (spins opposed in none of the Mn1–Mn2 pairs at 3.90 Å, all at 5.25 Å and all of Mn1–Mn1 at 5.44 Å) lies 29 meV per Mn higher. An order that turns over less often, as with two layers up and two down, or unevenly, as with one spin in four, lies closer to parallel spins, at +24 meV per Mn with the full k-points, but isn't counted as the best other state. The list leaves out further states, from +33 up.", "The electrons with a U may settle in several states, and this is the lowest that a search found in this cell. A run that starts from free atoms' orbitals, with high parallel spins, ends instead in another metallic state. That lies 12 meV per atom above the lowest state that a search of the orbitals finds, with both on a starting guess that a learned potential had relaxed and DFT hadn't.", "It is a half-metal, with its gap in the minority spin.", "The crystal comes out as a metal with its U, which suits insulators: a U favours moments, and an order of charges or orbitals that would open a gap can be missed."]}}